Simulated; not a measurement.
{"what": "Modifying a surface, as before an etch: O replaced by 2 Cl, on bare rutile TiO₂(110)", "coverage": "3 exchanges in the cell, which is 2.6 per nm², or 1/2 for each (1×1) cell of the unreconstructed face", "series": "The coverage changes, through 1, 2, 3, 4, 6 and 9 in the cell.", "method": "Plane-wave PAW DFT in our DFT code, with a smooth cutoff centred on 570 eV, a Γ-centred 2×2 mesh, a dipole correction, and Gaussian smearing of 0.02 eV, extrapolated to zero. Slabs and gases were relaxed in r²SCAN+rVV10. RPBE, rev-vdW-DF2 and HSE06 are single points on the r²SCAN+rVV10 structures and lattice, and of those only rev-vdW-DF2 has dispersion. The cell keeps the untreated lattice, so a modified layer can be strained. Energies have no zero-point, thermal or spin–orbit terms, and none is a barrier. Each slab's energy had a search for lower electronic states, spin-polarised ones included (a lighter one in HSE06). Each gas is the lowest of a few shapes, in each functional's own lowest spin, which needn't be the measured ground state.", "starting_surface": "Ti₃₆H₁₂O₇₈, over 114.8 Å². The slab was cut from the bulk crystal, with 3 trilayers, of which the lowest is held. Its back has split water, which stands in for the crystal below. Binding on this face swings with the number of layers. On the bare slab, split water is bound about 0.1 eV (8%) more strongly than the mean for six and seven layers, and NH₃ within 2% of it. The slab's highest filled level lies in its lower half, about 0.3 eV inside the upper half's gap.", "search": "Basin hopping with short anneals, on the learned potentials PET-MAD-XS and PET-MAD-S (1.6), which have no spin, tried 8,268 structures, with the added atoms on the surface, in its bonds and beneath it. From the lowest, 400 more were tried on another learned potential. The lowest structures at a lower coverage (repeated at other sites) and with other added elements were also tried here, first on a learned potential. The surface's own atoms could move, but none was added or lost beyond the exchange, which fixes only the net composition. A structure didn't count if a molecule had come off, if two like added atoms had bonded, if one lay among the held atoms, or if it stood over 6 Å above the starting top. DFT calculated 20 of them and relaxed 14, with PET-MAD-S choosing the optimiser's steps. The lowest in this cell needn't be the real surface's form, nor one that it can reach.", "known_errors": "This surface's values haven't been checked against measurements. On elemental metals, r²SCAN+rVV10 overbound 14 measured adatoms by a mean 12% of their bonds (0.41 eV), and RPBE erred by 5%. Against nine measured enthalpies of reactions among main-group gases, the bare electronic energies were off by a mean 2% (0.16 eV) in r²SCAN+rVV10, 8% in RPBE, 5% in rev-vdW-DF2 and 2% in HSE06. Against four of tungsten's fluorides, which also lack spin–orbit coupling, r²SCAN+rVV10 overbound by a mean 7% (0.9 eV). Removal energies haven't been checked against measurements, and aren't etch rates. They can jump by several eV between coverages, with how well the hole heals. Of about 1,600 whose remaining atoms another calculation also reached, a fifth were over 10% lower with the rest in its lowest known form. RPBE's removal energies can be far below the others'. In one test each on Si, TiN and HfO₂, relaxing the slabs in RPBE at its own volume raised them by 1, 5 and 19% (up to 0.65 eV), which closed under a fifth of that difference. A second search, twice as hard and from another seed, ended over 0.05 eV a cell above or below the first in 3 of 78 plain overlayers, and in 33 of 76 rebuilt layers. Those 33 differed by a median 3% of the mean reaction energy (0.04 eV), and four by over 10%. On the same structures and one k-point, VASP differed from our DFT code by a mean 0.7% in both 173 reaction energies (0.01 eV) and 100 removal energies (0.03 eV). Lower structures can still have been missed. A rebuilt layer's shift of levels depends on the structure that its search ended in, which all the methods share. In 76 such layers a second search moved it by a mean 22% (0.24 eV) in r²SCAN+rVV10, and by up to 2 eV, with a change of sign. It moved 78 plain overlayers' shifts by a mean 4%, and seven of those by 0.05 to 0.5 eV.", "lowest_structure_in_r²SCAN+rVV10": "Back bonds broken in the cell, besides those of the atoms that were exchanged: 1. Added atoms that lie beneath a neighbour: 0.", "reaction_energies_eV (negative is downhill)": [{"reaction": "O(surface) + 2 HCl(g) → 2 Cl(surface) + H₂O(g)", "mean_from_the_starting_surface": {"r²SCAN+rVV10": -1.11, "RPBE": -0.26, "rev-vdW-DF2": -0.95, "HSE06": -0.74}, "methods_on_its_sign": "they agree", "mean_from_2_to_3_in_the_cell": {"r²SCAN+rVV10": -0.77, "RPBE": 0.18, "rev-vdW-DF2": -0.64, "HSE06": -0.32}}, {"reaction": "O(surface) + Cl₂(g) → 2 Cl(surface) + 1/2 O₂(g)", "mean_from_the_starting_surface": {"r²SCAN+rVV10": -0.54, "RPBE": 0.28, "rev-vdW-DF2": -0.25, "HSE06": -0.08}, "methods_on_its_sign": "they disagree, though the two with dispersion agree"}], "taking_off_an_atom": {"about": "The energy to take one atom of the surface into the gas, alone or with ligands from within 5 Å. PET-MAD-S ranked up to 12 unlike atoms that have enough within that reach, mostly with only their own and the nearest others, and DFT relaxed what the easiest of those left behind. That had no further search, so each value is an upper bound on its reaction's energy in this cell. A lone atom was taken from a modified site. Bonds and moves are net changes, since a like atom can drop into the hole. Only these products were tried.", "from_this_surface": [{"leaves_as": "TiCl₄(g)", "its_unpaired_electrons_in_r²SCAN+rVV10": 0, "energy_eV": {"r²SCAN+rVV10": 4.51, "RPBE": 0.79, "rev-vdW-DF2": 3.69, "HSE06": 2.95}, "methods_on_the_sign": "they agree", "bonds_cut": {"Ti–O": 5, "Ti–Cl": 5}, "its_ligands": "It had 1 of its 4 ligands, and took 3 from other atoms.", "atoms_tried": 10, "largest_move_of_the_rest_Å": 0.61}]}, "the_modified_layer": {"about": "All in r²SCAN+rVV10, as means over each group. For the surface's own atoms, two numbers are the values before and after the modification. Bonds are judged by distance. A back bond joins two of the starting surface's atoms, other than H and terminal groups, and counts as broken once it's 25% longer or another atom has gone into it. ICOHP (more negative for a stronger covalent bond, and not a bond energy) and the bond order ICOBI come from our DFT code's own, still provisional projection, and compare only between bonds of the same elements. Bader's charges are left out where their basins are in doubt. Löwdin's depend on the projection, and show only trends.", "added_atoms": [{"atoms": "3 Cl, bonded to 1 Ti", "height_over_those_Å": 2.2, "Bader_charge_e": -0.5, "Löwdin_charge_e": -0.24, "Cl–Ti": {"length_Å": 2.209, "ICOHP_eV": -4.98, "ICOBI": 1.08}}, {"atoms": "3 Cl, bonded to 2 Ti", "height_over_those_Å": 1.86, "Bader_charge_e": -0.59, "Löwdin_charge_e": -0.28, "Cl–Ti": {"length_Å": 2.426, "range_Å": [2.35, 2.5], "ICOHP_eV": -2.84, "ICOBI": 0.48}}], "lowest_and_highest_added_atom_over_the_starting_top_Å": [0.57, 1.21], "mean_distance_to_the_nearest_like_added_atom_Å": {"Cl": 3.56}, "the_surface's_atoms": [{"atoms": "7 Ti, bonded to 1 Cl of the added atoms", "rise_Å": 0.08, "Bader_charge_e": [2.33, 2.3], "change_of_Löwdin_charge_e": -0.07, "back_bonds_an_atom": {"before": 5.6, "kept": 4.9, "broken": 0.1, "lost_in_the_exchange": 0.6}, "kept_back_bonds": {"to": "O", "length_Å": [1.973, 1.969], "ICOHP_eV": [-4.12, -4.14], "ICOBI": [0.612, 0.614]}}, {"atoms": "1 Ti, bonded to 2 Cl of the added atoms", "rise_Å": -0.32, "Bader_charge_e": [2.34, 2.29], "change_of_Löwdin_charge_e": -0.08, "back_bonds_an_atom": {"before": 6.0, "kept": 4.0, "lost_in_the_exchange": 2.0}, "kept_back_bonds": {"to": "O", "length_Å": [2.059, 1.91], "ICOHP_eV": [-3.21, -4.85], "ICOBI": [0.433, 0.746]}}], "broken_back_bonds_in_the_cell": 1}, "levels_eV": {"about": "The edges are the highest filled and lowest empty levels on the mesh, from the vacuum over the top face. The whole slab's are often states of its untreated back, so the upper half's take only levels with a third or more of their weight above about the starting slab's middle, and can jump by 1 eV or more as a level crosses that share. They are a thin slab's, which may be surface states, and aren't the bulk's ionisation energy or electron affinity.", "edges": {"r²SCAN+rVV10": {"before": {"whole_slab": [-7.53, -5.29], "upper_half": [-7.93, -5.29]}, "after": {"whole_slab": [-8.24, -6.14], "upper_half": [-8.24, -6.0]}}, "HSE06": {"before": {"whole_slab": [-8.27, -4.87], "upper_half": [-8.65, -4.87]}, "after": {"whole_slab": [-8.81, -5.75], "upper_half": [-8.81, -5.6]}}}, "rise_of_the_vacuum_level_over_the_held_atoms'_potential": {"r²SCAN+rVV10": 0.92, "RPBE": 0.95, "rev-vdW-DF2": 0.82, "HSE06": 0.94}}, "other_structures": {"others_that_r²SCAN+rVV10_relaxed_to_within_0.01_to_0.2_eV_a_cell": 4, "some_with_other_sites_or_bonds (which needn't be the next lowest)": [{"r²SCAN+rVV10_energy_above_this_one_eV_a_cell": 0.2, "added_atoms": "3 Cl bonded to 1 Ti; 3 Cl bonded to 2 Ti. Broken bonds of the surface's own: 0."}]}, "structure": {"about": "Relaxed in r²SCAN+rVV10, in Cartesian Å, and without its 84 deepest atoms.", "cell": [[10.972, 0.0, 0.0], [3.312, 10.46, 0.0], [0.0, 0.0, 30.0]], "added": ["Cl 11.98 8.68 13.28", "Cl 4.93 3.60 13.25", "Cl 2.30 1.52 13.24", "Cl 5.24 7.84 12.67", "Cl 11.47 4.43 12.66", "Cl 9.03 2.57 12.65"], "others": ["O 6.67 0.84 12.03", "O 7.61 9.58 12.03", "O 2.90 6.10 12.00", "Ti 11.92 8.70 11.08", "Ti 4.81 3.48 11.05", "Ti 2.40 1.69 11.04", "Ti 8.80 10.43 10.96", "O 9.98 8.79 10.90", "O 7.64 7.08 10.90", "Ti 1.81 5.26 10.89", "O 9.10 5.07 10.88", "O 2.84 3.60 10.88", "O 4.33 1.61 10.86", "Ti 7.75 1.62 10.86", "O 11.40 1.86 10.86", "O 9.07 0.13 10.86", "O 2.91 8.58 10.84", "O 11.47 6.80 10.83", "Ti 6.55 8.76 10.83", "O 5.28 5.39 10.83", "Ti 4.01 6.93 10.82", "O 6.74 3.35 10.81", "O 5.23 10.27 10.80", "Ti 10.26 3.45 10.70", "Ti 9.57 6.94 10.58", "Ti 3.33 10.44 10.55", "Ti 7.16 5.22 10.54", "O 11.43 4.33 9.58", "O 9.09 2.61 9.57", "O 5.27 7.82 9.55", "O 2.88 6.09 9.51", "O 6.69 0.83 9.50", "O 7.64 9.55 9.50", "O 4.79 3.50 8.85", "O 2.37 1.71 8.84", "O 11.92 8.72 8.81", "O 9.53 6.96 8.79", "O 0.01 0.00 8.78", "O 7.18 5.24 8.78"]}, "run_times": ["r²SCAN+rVV10 relaxation of the starting surface in our DFT code, with other functionals' single points (126 atoms): 2,396 s on 16 vCPUs (Intel Xeon).", "r²SCAN+rVV10 relaxations of a gas in our DFT code, with other functionals' single points, 5 runs (2 to 5 atoms): 93 to 800 s each on 8 vCPUs (AMD EPYC).", "relaxations with the treatment undone, on the learned potential PET-MAD-S (1.6): 161 s on 16 vCPUs (AMD EPYC).", "HSE06 single points in our DFT code, from r²SCAN+rVV10's states, 2 runs (126 to 129 atoms): 1,237 to 2,869 s each on 32 vCPUs (AMD EPYC 9755, Intel Xeon).", "basin hopping on the learned potentials PET-MAD-XS and PET-MAD-S (1.6), 2 runs (129 atoms): 1,819 to 1,859 s each on 16 vCPUs (AMD EPYC).", "random changes to structures, with no calculation, 2 runs: 9 s each on 4 vCPUs (AMD EPYC, Intel Xeon).", "relaxations with a learned potential, and not DFT, 5 runs (129 atoms): 2 to 33 s each on one shared H100.", "r²SCAN+rVV10 relaxations of a coverage's candidates in our DFT code, with other functionals' single points (129 atoms): 6,109 s on 16 vCPUs (Intel Xeon).", "r²SCAN+rVV10 relaxations of the surfaces that products leave behind, in our DFT code, with other functionals' single points (124 atoms): 767 s on 16 vCPUs (AMD EPYC 9R45)."]}